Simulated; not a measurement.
{"formula": "NaSr2NpO6", "space_group": "P2_1/c", "property": "electric field gradients and quadrupole couplings", "method": {"name": "r²SCAN", "program": "dft", "known_error": "In our tests on 74 crystals, 83 quadrupole couplings of various elements lay typically 10% from the measured ones, and within 25% four times in five, though small ones can be far off."}, "notes": ["The gradients are for atoms at rest. Vzz is the tensor's principal value of largest size. A coupling is the size of eQVzz/h, for the isotope's tabulated quadrupole moment Q (Stone, IAEA, INDC(NDS)-0833, 2021). A site's number counts its element's sites in the structure's order. The gradients are calculated with harder PAW data than usual, which can change the gradients at elements other than Np by about a tenth.", "Spin–orbit coupling is left out, which can move the gradients at and beside Np. In our tests it moved some heavy elements' by next to nothing, and Bi's in Bi₂Se₃ by over half.", "The remaining notes are on the crystal's structure and ground state.", "Where empty 5f levels set the gap, that in r²SCAN can be far narrower than a hybrid functional's, and we haven't tested it against measurement.", "With spin–orbit coupling a gap in r²SCAN is usually too narrow, so it needn't be nearer the real one than the gap without."], "structure": {"cell": {"a": 5.881, "b": 6.076, "c": 10.112, "beta": 124.62}, "sites": [["Na", "2a", 0, 0, 0], ["Sr", "4e", 0.2301, 0.0536, 0.7455], ["Np", "2d", 0.5, 0, 0.5], ["O", "4e", 0.1769, 0.1815, 0.4544], ["O", "4e", 0.2596, 0.7289, 0.4368], ["O", "4e", 0.3766, 0.0447, 0.2719]], "relaxed_in": "r²SCAN", "starting_structure": "a calculated one from the Alexandria database"}, "values": {"sites": {"Na": {"Vzz_1e21_V_per_m2": -0.3, "asymmetry": 0.45, "isotope": "23Na", "quadrupole_coupling_size_MHz": 0.76, "highest_NQR_line_MHz": 0.393}, "Sr": {"Vzz_1e21_V_per_m2": -4.83, "asymmetry": 0.57, "isotope": "87Sr", "quadrupole_coupling_size_MHz": 35.7, "highest_NQR_line_MHz": 5.78}, "Np": {"Vzz_1e21_V_per_m2": -9.27, "asymmetry": 0.64, "Vzz_axis": "at 86° to its shortest bond (to O)"}, "O1": {"Vzz_1e21_V_per_m2": 2.53, "asymmetry": 0.57, "isotope": "17O", "quadrupole_coupling_size_MHz": 1.56, "highest_NQR_line_MHz": 0.444}, "O2": {"Vzz_1e21_V_per_m2": 2.7, "asymmetry": 0.56, "isotope": "17O", "quadrupole_coupling_size_MHz": 1.67, "highest_NQR_line_MHz": 0.476}, "O3": {"Vzz_1e21_V_per_m2": 2.86, "asymmetry": 0.13, "isotope": "17O", "quadrupole_coupling_size_MHz": 1.77, "highest_NQR_line_MHz": 0.529}}}, "ground_state": {"method": "r²SCAN", "program": "dft", "energy_above_hull_meV_per_atom": 0, "magnetic_order": "none"}, "run_times": {"this_property": ["r²SCAN single point with electric field gradients (20 atoms, 140 k-points, 800 eV cutoff): 56 s on 16 vCPUs (Intel Xeon)."]}}